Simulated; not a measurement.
{"formula": "Pd3PtAs2", "space_group": "Cmc2_1", "property": "relaxed structure and formation energy", "method": {"name": "r²SCAN", "program": "our DFT code", "known_error": "On compounds other than oxides and halides in our tests, it missed measured formation enthalpies by 0.06 eV per atom and volumes by 1.6% on average. Its competing phases and elements may have used any of our builds. Put on one zero, their energies agreed within 0.13 meV per atom in nine of ten, but about one magnetic run in fifty ended in another state."}, "notes": ["A learned potential took the relaxation's first steps, and DFT finished it. No distortion of lower symmetry was looked for, except any that an order of spins or orbitals brings, so the crystal may be unstable against one.", "The values with spin–orbit coupling rest on a further run, with no atom moved. All the others leave it out. In our tests on six compounds, our DFT code and VASP differed by 0.01 eV per atom on average in the coupling's effect on the formation energy.", "The hull is built from a list of measured and predicted phases of these elements, in the same method. Most of those were relaxed by a learned potential and then loosely by DFT, which in a few left the potential's cell as it was.", "In our tests the cohesive energies of 22 transition metals missed by 0.4 eV per atom on average, and a compound carries its elements' errors in proportion.", "The states at the Fermi level are averaged over about 0.1 eV.", "A label such as Pd1 counts that element's sites, in the structure's order.", "The formation energy is relative to fcc Pd (ferromagnetic in r²SCAN, unlike the real metal; the moments lower that metal by about 10 meV per Pd atom), fcc Pt and black As (not its usual form).", "Our list of phases has no other structure of this formula, so none was compared."], "structure": {"cell": {"a": 3.551, "b": 16.859, "c": 6.386}, "sites": [["Pd", "4a", 0, 0.0415, 0], ["Pd", "4a", 0, 0.1609, 0.3682], ["Pd", "4a", 0, 0.4181, 0.159], ["Pt", "4a", 0, 0.319, 0.5218], ["As", "4a", 0, 0.1982, 0.7562], ["As", "4a", 0, 0.4412, 0.7806]], "relaxed_in": "r²SCAN", "before_relaxation": {"source": "a calculated one, made by putting other elements into a structure from the Materials Project or the Crystallography Open Database and relaxing it with the learned potential PET-OMat", "space_group": "Cmc2_1", "cell": {"a": 3.552, "b": 16.885, "c": 6.481}, "sites": [["Pd", "4a", 0, 0.0369, 0], ["Pd", "4a", 0, 0.1644, 0.3896], ["Pd", "4a", 0, 0.4159, 0.1714], ["Pt", "4a", 0, 0.3241, 0.5428], ["As", "4a", 0, 0.2007, 0.7756], ["As", "4a", 0, 0.4421, 0.7937]]}}, "values": {"formation_energy_eV_per_atom": -0.359, "energy_above_hull_meV_per_atom": 37, "cohesive_energy_eV_per_atom": 4.31, "band_gap_eV": 0.0, "states_at_fermi_level_per_eV_per_atom": 0.31, "unenhanced_sommerfeld_coefficient_mJ_per_K2_per_mol_of_atoms": 0.74, "density_g_per_cm3": 11.54, "volume_Å3_per_atom": 15.93, "magnetic_order": "none", "formation_energy_with_spin_orbit_eV_per_atom": -0.347, "band_gap_with_spin_orbit_eV": 0.0, "states_at_fermi_level_with_spin_orbit_per_eV_per_atom": 0.31, "dimensions_of_bonding": 3, "is_polar": true, "nearest_neighbours_Å": {"Pd–As": 2.45, "Pt–As": 2.47}, "neighbours": {"Pd1": "5 As (2 at 2.54, 2 at 2.82 and 1 at 3.07 Å), 4 Pd (2 at 2.89 and 2 at 2.92 Å) and 2 Pt at 2.95 Å", "Pd2": "5 As (2 at 2.54, 1 at 2.56 and 2 at 3.05 Å), 3 Pt (1 at 2.84 and 2 at 2.86 Å) and 2 Pd at 2.89 Å", "Pd3": "4 As (1 at 2.45, 1 at 2.50 and 2 at 2.72 Å), 1 Pt at 2.86 Å and 6 Pd (4 at 2.89 and 2 at 2.92 Å)", "Pt": "4 As (2 at 2.47, 1 at 2.53 and 1 at 2.64 Å) and 6 Pd (1 at 2.84, 3 at 2.86 and 2 at 2.95 Å) [PtAs₄ tetrahedron, angles 92 to 121°]", "As1": "3 Pt (2 at 2.47 and 1 at 2.53 Å) and 6 Pd (3 at 2.56 to 2.72 and 3 at 3.05 to 3.07 Å)", "As2": "8 Pd at 2.45 to 2.82 Å and 1 Pt at 2.64 Å"}, "shortest_distances_of_other_pairs_Å": {"Pt–Pt": 3.55}, "lowest_mixture_of_other_formulas": [{"formula": "Pd3As", "space_group": "I-4", "share_of_atoms": 0.667, "formation_energy_eV_per_atom": -0.368, "structure_is_from": "the Materials Project"}, {"formula": "PtAs2", "space_group": "Pa-3", "share_of_atoms": 0.188, "formation_energy_eV_per_atom": -0.592, "structure_is_from": "the Materials Project"}, {"formula": "Pt5As2", "space_group": "C2/c", "share_of_atoms": 0.146, "formation_energy_eV_per_atom": -0.269, "structure_is_by_analogy": true}], "energy_above_that_mixture_meV_per_atom": 37}, "notes_on_the_results": {"notes": ["Through its 5 As, Pd1 shares edges with 10 Pd and 2 Pt, and corners with 13 Pd (Pd–As–Pd 106 to 137°) and 3 Pt. Through its 5 As, Pd2 shares a face with 1 Pt, edges with 7 Pd and 2 Pt, and corners with 15 Pd (Pd–As–Pd 106 to 175°) and 4 Pt. Through its 4 As, Pd3 shares edges with 7 Pd and 1 Pt, and corners with 10 Pd (Pd–As–Pd 82 to 175°) and 6 Pt. Through its 4 As, Pt shares a face with 1 Pd, edges with 5 Pd, and corners with 13 Pd and 6 Pt (Pt–As–Pt 92 to 120°).", "No lower state came from starting with parallel spins."]}, "run_times": {"relaxation_and_ground_state": ["The learned potential PET-MAD, first guess at the structure, which DFT may not use (12 atoms): 13 s on 4 vCPUs (Intel Xeon).", "Our DFT code, r²SCAN single point, 5 runs (12 atoms): from 35 s (60 k-points, spin-polarised) to 96 s (450 k-points) on 4 vCPUs (Intel Xeon), summing to 5.1 min.", "Our DFT code, r²SCAN relaxation (12 atoms, 240 k-points, 7 steps): 28 s on 16 vCPUs (Intel Xeon).", "Our DFT code, r²SCAN single point with band energies (12 atoms, 240 k-points, bands at 228 k-points): 64 s on 16 vCPUs (Intel Xeon).", "Our DFT code, r²SCAN single point with density of states (12 atoms, 135 k-points, 1,080-point k-mesh for the density of states): 42 s on 16 vCPUs (Intel Xeon).", "Our DFT code, r²SCAN+SOC single point with density of states (12 atoms, 135 k-points, 1,080-point k-mesh for the density of states): 93 s on 16 vCPUs (Intel Xeon).", "Together these used 82 vCPU-minutes."]}}